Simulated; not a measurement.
{"formula": "ScInCrCl6", "space_group": "C2", "property": "magnetic ordering temperature, exchange couplings and magnons", "method": {"name": "r²SCAN+U+rVV10 (U = 1 eV on Cr) fit to collinear orders' energies, with a classical Monte Carlo", "program": "The DFT code and UppASD 6.0.2", "known_error": "On oxides and fluorides with a U it was mostly too low, and came within a quarter of the measured ordering temperature for 7 of 9 in our first test but only 1 of 11 in a second, where it gave 0.1 to 2 times the measured one, and it was far too high for a ferromagnetic iodide."}, "notes": ["These values belong to the calculated collinear order, which may well not be the real one, and another order would have others.", "The couplings are from the energies of collinear orders, with the relaxed crystal held. 16 runs were made, in cells of up to 36 atoms. The k-meshes have 32 to 75 points.", "The Curie–Weiss temperature is much rougher than an ordering temperature, and can have the wrong sign where couplings compete.", "A coupling's neighbours are the number of such pairs that an atom of its first site has, on average.", "With the same couplings, quantum spins S would have mean-field and Curie–Weiss temperatures (S + 1)/S times as large as these classical ones.", "With a U the couplings and magnons may still be too strong. Classical spins order too low, which can hide that in the temperature.", "The remaining notes are on the crystal's structure and ground state.", "In our tests on five chlorides and bromides, the gap in r²SCAN with a U was up to 1.5 eV too narrow.", "r²SCAN+U+rVV10 can choose the wrong magnetic order, or give one to a crystal that really has none."], "caution": "The crystal's structure or ground state is in some doubt; see the notes after the results.", "values": {"curie_temperature_K": 2.4, "mean_field_temperature_K": 3.5, "curie_weiss_temperature_K": 3.5, "model_keeps_the_order": true, "magnon_bandwidth_meV": 0.93, "spin_wave_stiffness_meV_Å2": 2.7, "exchange_stiffness_pJ_per_m": 0.02, "mean_spins_with_what_they_induce_μB": {"Cr": 4.0}, "chief_couplings": [{"pair": "Cr–Cr", "distance_Å": 6.4, "neighbours": 4, "J_meV": 0.17}, {"pair": "Cr–Cr", "distance_Å": 6.7, "neighbours": 2, "J_meV": 0.03}, {"pair": "Cr–Cr", "distance_Å": 6.8, "neighbours": 2, "J_meV": 0.13}, {"pair": "Cr–Cr", "distance_Å": 9.3, "neighbours": 2, "J_meV": -0.01}, {"pair": "Cr–Cr", "distance_Å": 9.47, "neighbours": 4, "J_meV": -0.02}]}, "structure": {"cell": {"a": 6.696, "b": 10.919, "c": 6.802, "beta": 92.97}, "sites": [["Sc", "2a", 0, 0, 0], ["In", "2b", 0, 0.6694, 0.5], ["Cr", "2a", 0, 0.3389, 0], ["Cl", "4c", 0.1231, 0.1777, 0.2126], ["Cl", "4c", 0.1728, 0.8606, 0.2315], ["Cl", "4c", 0.1877, 0.491, 0.1906]], "relaxed_in": "r²SCAN+U+rVV10 (U = 1 eV on Cr)", "starting_structure": "a calculated one from the Alexandria database"}, "ground_state": {"method": "r²SCAN+U+rVV10", "program": "dft", "energy_above_hull_meV_per_atom": 24, "magnetic_order": "ferromagnetic", "kind_of_order_is_decided_in_this_method": false}, "notes_on_the_results": {"notes": ["They are fitted to E = −Σ J e·e over pairs of unit vectors, so a positive J favours parallel spins. There are 6 couplings, out to 9.5 Å, which take in those of longer bonds. Of the couplings, 1 is too small to tell from none, and taken as none. The fit misses the energies by 0.00 meV per spin, where those energies span 0.93 meV per spin.", "All of one atom's couplings add up to: Cr +0.92 meV.", "In the model this order is stable against every small turn, so no spiral, canting or other order lies lower.", "The magnons are from linear spin-wave theory without anisotropy. Their stiffness is the geometric mean of three principal values that run from 1.8 to 4.6 meV Å².", "The remaining notes are on the crystal's structure and ground state.", "The magnetic order is undecided, since the lowest states are too close to rank with confidence.", "The gap depends on the order: in r²SCAN+U+rVV10 and on the same k-points, another state, with opposed spins and no net moment, has a gap that is 0.10 eV wider."]}, "run_times": {"this_property": ["r²SCAN+U+rVV10 single point, 16 runs (spin-polarised): from 32 s (18 atoms, 75 k-points) to 3.3 min (36 atoms, 45 k-points) on 16 vCPUs (Intel Xeon), summing to 19 min.", "UppASD, classical Heisenberg Monte Carlo temperature scan with the model's ground state and spin waves (1 spin and 7 couplings per cell, supercells of some thousands of spins): 26 s on 16 vCPUs (AMD EPYC).", "Together these used 5.2 vCPU-hours."]}}